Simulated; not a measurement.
{"material": "amorphous Si₀.₇Ca₀.₃O₁.₇ on Si", "family": "amorphous insulators on silicon, germanium and other cubic channels", "design": {"channel": "Si", "host": "Si", "guest": "Ca", "share": 0.3, "nitrogen": 0}, "what": "one periodic stack of amorphous Si₀.₇Ca₀.₃O₁.₇ and Si(001), with two interfaces", "formula": "Ca14O96Si121", "method": "A stack is periodic, with two abrupt interfaces on Si(001), and has no native oxide, interlayer, hydrogen or fixed charge. The insulator has just enough extra anions to take the electrons of the faces' cut bonds. The insulator was melted and quenched between the faces by the learned potential PET-MAD, with every mass set to 25 u, under restraints that keep the channel whole, its back bonds free of anions, the anions apart and the film unpolarised. Then r²SCAN relaxed it for up to about eight steps at one k-point, with the channel's inner planes held, and lined up the two sides by the potentials at their atoms. The insulator's edges are medians over 6 cells of the glass alone, which PET-MAD quenched and r²SCAN relaxed. They are from PBE0 with 1/ε∞ of exact exchange, in one snapshot of PET-MAD's zero-point and 300 K vibrations. The channel's edges are HSE06's at r²SCAN's lattice, with the valence edge raised as spin–orbit coupling raises r²SCAN's. The code is our DFT code, but for the channel's lattice and spin–orbit shift and the glass's ε∞, which are VASP's.", "check_against_measurements": {"summary": "This method failed its check, against internal photoemission from one group on 12 channels and photoemission from seven groups on silicon. Between channels, a change in the insulator's conduction edge over the channel's valence edge was 0.68 eV off (root mean square), where 0.5 was allowed and predicting no change gives 0.70. A change of insulator was 0.69 eV off for electrons, against 0.64, and 0.87 for holes, against 0.92. Without silica, both were about twice as far off as predicting no change. Against internal photoemission, the conduction edges of insulators other than silica lay 0.5 eV too low on silicon, on average, and 0.5 eV too high on germanium. Barriers for holes were 0.7 eV too high on average, and Al₂O₃'s and HfO₂'s on silicon 0.9 to 2.3 eV too high. Nine of the alloy channels weren't compared, SiGe among them. The channel's gap, which the barrier for electrons subtracts, is unchecked, as are the density, the permittivity and the bonds.", "properties": {}}, "caveats": ["The potential feels no long-range field, and it sets where the ions near the interface end up, and so the interface's dipole. Melting eight pairs again in r²SCAN moved their mean barriers by up to 0.7 eV, and the standard errors leave that out.", "A stack has a gap if r²SCAN gives it over 0.3 eV at its one k-point. The others are averaged in, and the mean is unsound if they are the majority.", "By our own rule, a cell is partly crystallised if its cations' strongest Bragg peak is over half a perfect crystal's. Glassy ones have 0.15 to 0.4 of it, and some lie between.", "The hybrid's gaps of these glasses can miss those of real films by about 2 eV either way. Silica's is 9.9 eV against a measured 8.9 (Afanas'ev and Stesmans, 2000)."], "against_photoemission": "This very pair wasn't compared. In the check's SiO₂ on Si, the insulator's conduction edge over the channel's valence edge is 0.11 eV below the median of 3 series of measurements (whose values span 0.2 eV), and the barrier for holes is 1.13 eV above the median of 5 series of measurements (whose values span 0.5 eV). This design may miss by another amount.", "this_stack": {"electron_barrier_ev": 2.463, "hole_barrier_ev": 4.643, "r2scan_gap_at_one_k_point_ev": 0.703}, "mean_of_all_stacks": {"electron_barrier_ev": 2.419, "hole_barrier_ev": 4.687, "percent_with_a_gap": 100.0}, "partly_crystallised": false, "strongest_bragg_peak_of_the_cations": 0.155, "mean_atom_of_the_channel_faces": {"bonds_to_insulator_anions": 1.938, "bonds_to_insulator_cations": 0.0, "bonds_along_the_face": 0.125, "share_with_under_four_bonds": 0.0}, "largest_force_left_ev_angstrom": 0.072, "quench_ps": 13.8, "structure_from_learned_potential": {"lattice_angstrom": [[10.88, 0.0, 0.0], [0.0, 10.88, 0.0], [0.0, 0.0, 32.103]], "sites_fractional": [["Si", 0.0252, 0.0143, 0.4241], ["Si", 0.229, 0.2282, 0.4228], ["Si", 0.9725, 0.4793, 0.4221], ["Si", 0.2833, 0.7818, 0.4299], ["Si", 0.4679, 0.0025, 0.4415], ["Si", 0.7613, 0.2779, 0.4268], ["Si", 0.5358, 0.5388, 0.4207], ["Si", 0.6966, 0.7018, 0.4241], ["Si", 0.1218, 0.3742, 0.382], ["Si", 0.3882, 0.1267, 0.3845], ["Si", 0.1318, 0.8708, 0.3831], ["Si", 0.3718, 0.6283, 0.3839], ["Si", 0.6301, 0.3832, 0.38], ["Si", 0.8715, 0.126, 0.3861], ["Si", 0.6404, 0.8475, 0.3744], ["Si", 0.866, 0.6263, 0.3823], ["Si", 0.9966, 0.2465, 0.3399], ["Si", 0.2555, 0.0012, 0.3407], ["Si", 0.9999, 0.7503, 0.341], ["Si", 0.2499, 0.5003, 0.3407], ["Si", 0.5036, 0.2537, 0.34], ["Si", 0.7515, 0.0022, 0.3408], ["Si", 0.4917, 0.7454, 0.3374], ["Si", 0.7523, 0.5024, 0.3371], ["Si", 0.125, 0.125, 0.2965], ["Si", 0.375, 0.375, 0.2965], ["Si", 0.125, 0.625, 0.2965], ["Si", 0.375, 0.875, 0.2965], ["Si", 0.625, 0.125, 0.2965], ["Si", 0.875, 0.375, 0.2965], ["Si", 0.625, 0.625, 0.2965], ["Si", 0.875, 0.875, 0.2965], ["Si", 0.0, 0.0, 0.2542], ["Si", 0.25, 0.25, 0.2542], ["Si", 0.0, 0.5, 0.2542], ["Si", 0.25, 0.75, 0.2542], ["Si", 0.5, 0.0, 0.2542], ["Si", 0.75, 0.25, 0.2542], ["Si", 0.5, 0.5, 0.2542], ["Si", 0.75, 0.75, 0.2542], ["Si", 0.125, 0.375, 0.2118], ["Si", 0.375, 0.125, 0.2118], ["Si", 0.125, 0.875, 0.2118], ["Si", 0.375, 0.625, 0.2118], ["Si", 0.625, 0.375, 0.2118], ["Si", 0.875, 0.125, 0.2118], ["Si", 0.625, 0.875, 0.2118], ["Si", 0.875, 0.625, 0.2118], ["Si", 0.0, 0.25, 0.1694], ["Si", 0.25, 0.0, 0.1694], ["Si", 0.0, 0.75, 0.1694], ["Si", 0.25, 0.5, 0.1694], ["Si", 0.5, 0.25, 0.1694], ["Si", 0.75, 0.0, 0.1694], ["Si", 0.5, 0.75, 0.1694], ["Si", 0.75, 0.5, 0.1694], ["Si", 0.125, 0.125, 0.1271], ["Si", 0.375, 0.375, 0.1271], ["Si", 0.125, 0.625, 0.1271], ["Si", 0.375, 0.875, 0.1271], ["Si", 0.625, 0.125, 0.1271], ["Si", 0.875, 0.375, 0.1271], ["Si", 0.625, 0.625, 0.1271], ["Si", 0.875, 0.875, 0.1271], ["Si", 0.9996, 0.9986, 0.0861], ["Si", 0.2538, 0.2506, 0.085], ["Si", 0.0006, 0.5007, 0.0862], ["Si", 0.2496, 0.7553, 0.084], ["Si", 0.4943, 0.0021, 0.0844], ["Si", 0.7456, 0.2551, 0.0857], ["Si", 0.5035, 0.4991, 0.0815], ["Si", 0.7512, 0.7466, 0.084], ["Si", 0.1314, 0.3814, 0.0451], ["Si", 0.3718, 0.1288, 0.0398], ["Si", 0.1259, 0.8861, 0.0413], ["Si", 0.3744, 0.6302, 0.0415], ["Si", 0.6321, 0.3723, 0.0369], ["Si", 0.8737, 0.1275, 0.0475], ["Si", 0.6246, 0.8773, 0.0446], ["Si", 0.8775, 0.6173, 0.0416], ["Si", 0.0042, 0.2503, 0.0087], ["Si", 0.2099, 0.0448, 0.997], ["Si", 0.0213, 0.7339, 0.0044], ["Si", 0.2261, 0.5274, 0.001], ["Si", 0.5205, 0.2247, 0.9964], ["Si", 0.7324, 0.024, 0.0058], ["Si", 0.5036, 0.7551, 0.0011], ["Si", 0.8028, 0.456, 0.9964], ["Ca", 0.5896, 0.8342, 0.8616], ["O", 0.5535, 0.7882, 0.5242], ["O", 0.1737, 0.3632, 0.8111], ["O", 0.6292, 0.1709, 0.8686], ["O", 0.497, 0.4908, 0.465], ["Si", 0.2635, 0.4683, 0.9061], ["O", 0.7982, 0.2998, 0.6336], ["O", 0.2093, 0.5678, 0.6072], ["O", 0.594, 0.5493, 0.6894], ["O", 0.6434, 0.5646, 0.5385], ["O", 0.8956, 0.428, 0.8098], ["Si", 0.1798, 0.7302, 0.8752], ["Si", 0.0048, 0.1626, 0.7292], ["O", 0.9306, 0.0403, 0.7452], ["O", 0.2852, 0.35, 0.6255], ["O", 0.2142, 0.0928, 0.5315], ["O", 0.9238, 0.274, 0.7455], ["O", 0.6296, 0.1203, 0.9889], ["Si", 0.7225, 0.9417, 0.6551], ["O", 0.4451, 0.9958, 0.5865], ["Si", 0.3547, 0.6692, 0.7996], ["O", 0.3992, 0.7855, 0.7745], ["O", 0.2708, 0.7623, 0.9149], ["O", 0.4088, 0.3489, 0.813], ["O", 0.7709, 0.52, 0.9501], ["O", 0.3932, 0.0548, 0.4828], ["O", 0.7706, 0.4544, 0.7397], ["Si", 0.8614, 0.8624, 0.9371], ["O", 0.9906, 0.9636, 0.4702], ["O", 0.8101, 0.5213, 0.6006], ["Ca", 0.344, 0.8854, 0.5311], ["Si", 0.2483, 0.6315, 0.5621], ["O", 0.407, 0.2416, 0.5381], ["O", 0.2624, 0.138, 0.6794], ["Si", 0.0184, 0.6018, 0.5075], ["O", 0.752, 0.7647, 0.9263], ["O", 0.9065, 0.4876, 0.6722], ["O", 0.1554, 0.8983, 0.8664], ["O", 0.7249, 0.0907, 0.6646], ["O", 0.4604, 0.2618, 0.9538], ["O", 0.5988, 0.6169, 0.8985], ["Si", 0.1678, 0.4361, 0.6273], ["O", 0.965, 0.9347, 0.816], ["O", 0.0488, 0.681, 0.6831], ["O", 0.2161, 0.334, 0.8924], ["Si", 0.8873, 0.4175, 0.6279], ["Ca", 0.7888, 0.1623, 0.5283], ["O", 0.3116, 0.3133, 0.739], ["Ca", 0.6857, 0.687, 0.6466], ["O", 0.6166, 0.24, 0.7911], ["O", 0.0298, 0.9433, 0.5528], ["O", 0.1442, 0.0926, 0.6078], ["Si", 0.6343, 0.1191, 0.8223], ["O", 0.2683, 0.4758, 0.9562], ["Ca", 0.5582, 0.3594, 0.5094], ["O", 0.9122, 0.9267, 0.8952], ["O", 0.0286, 0.3947, 0.6112], ["Si", 0.8591, 0.9928, 0.7868], ["O", 0.1441, 0.5697, 0.5318], ["O", 0.1276, 0.1211, 0.4324], ["Si", 0.6842, 0.6367, 0.9392], ["O", 0.8739, 0.3759, 0.4387], ["Si", 0.6779, 0.2094, 0.6369], ["O", 0.7426, 0.746, 0.8322], ["Si", 0.6625, 0.8792, 0.4991], ["O", 0.102, 0.15, 0.9864], ["O", 0.3696, 0.0675, 0.7517], ["Si", 0.1345, 0.077, 0.6583], ["O", 0.0359, 0.5512, 0.4606], ["O", 0.0229, 0.1599, 0.6793], ["O", 0.1793, 0.5734, 0.8845], ["O", 0.2248, 0.7736, 0.5722], ["O", 0.742, 0.3547, 0.544], ["Ca", 0.4265, 0.179, 0.893], ["O", 0.26, 0.9904, 0.9524], ["Si", 0.2951, 0.3907, 0.7832], ["Ca", 0.0789, 0.799, 0.6205], ["O", 0.0154, 0.4972, 0.7432], ["O", 0.7846, 0.0955, 0.8127], ["O", 0.0239, 0.7281, 0.8659], ["Si", 0.6501, 0.5389, 0.7348], ["Si", 0.781, 0.7423, 0.7848], ["O", 0.8082, 0.9113, 0.5174], ["Si", 0.2787, 0.1615, 0.7302], ["O", 0.2656, 0.1527, 0.8447], ["O", 0.4643, 0.6382, 0.8341], ["Si", 0.0089, 0.8798, 0.8601], ["O", 0.4189, 0.9455, 0.89], ["Si", 0.3213, 0.1707, 0.5064], ["O", 0.1161, 0.937, 0.6709], ["Ca", 0.9686, 0.8411, 0.7138], ["Si", 0.0852, 0.0863, 0.5593], ["Si", 0.5177, 0.5366, 0.8665], ["O", 0.5996, 0.6562, 0.9797], ["O", 0.9064, 0.3478, 0.9841], ["O", 0.6921, 0.2325, 0.4677], ["O", 0.5472, 0.4617, 0.762], ["Si", 0.3451, 0.8869, 0.9286], ["O", 0.0245, 0.2208, 0.8577], ["O", 0.3905, 0.6112, 0.5455], ["Ca", 0.4317, 0.4185, 0.6752], ["O", 0.4006, 0.8783, 0.4252], ["Ca", 0.3836, 0.1834, 0.6067], ["O", 0.4418, 0.8376, 0.9642], ["O", 0.5511, 0.2697, 0.6526], ["O", 0.303, 0.5415, 0.7768], ["O", 0.992, 0.7471, 0.5095], ["Ca", 0.5299, 0.9164, 0.7422], ["O", 0.6031, 0.9549, 0.4563], ["O", 0.1502, 0.4625, 0.6777], ["O", 0.767, 0.8904, 0.7673], ["O", 0.2358, 0.7152, 0.827], ["O", 0.8496, 0.8641, 0.6581], ["O", 0.8027, 0.9688, 0.965], ["Si", 0.5518, 0.369, 0.801], ["O", 0.62, 0.0049, 0.5295], ["O", 0.7206, 0.7612, 0.4696], ["O", 0.623, 0.8728, 0.6838], ["Si", 0.1633, 0.2572, 0.8509], ["O", 0.6417, 0.1506, 0.5905], ["O", 0.2516, 0.7732, 0.4775], ["O", 0.9702, 0.7913, 0.9606], ["O", 0.1216, 0.6308, 0.9906], ["Ca", 0.8388, 0.2782, 0.8543], ["Ca", 0.3156, 0.9751, 0.8171], ["O", 0.679, 0.9216, 0.6062], ["O", 0.4071, 0.4733, 0.8911], ["O", 0.2754, 0.264, 0.4699], ["Si", 0.5886, 0.0089, 0.5786], ["Si", 0.5342, 0.6622, 0.5534], ["O", 0.6767, 0.673, 0.7555], ["Si", 0.898, 0.4134, 0.7603], ["O", 0.5467, 0.6819, 0.6016], ["O", 0.9816, 0.179, 0.5482], ["Si", 0.7732, 0.4947, 0.5507], ["O", 0.1398, 0.1517, 0.7505], ["O", 0.6068, 0.4374, 0.8429], ["O", 0.9192, 0.7073, 0.7727], ["Si", 0.9541, 0.8881, 0.5118], ["Ca", 0.0421, 0.5781, 0.8123], ["O", 0.5547, 0.9983, 0.8129], ["Si", 0.0321, 0.5404, 0.694], ["O", 0.8946, 0.5407, 0.5263]]}, "structure_after_r2scan": {"lattice_angstrom": [[10.88, 0.0, 0.0], [0.0, 10.88, 0.0], [0.0, 0.0, 32.103]], "sites_fractional": [["Si", 0.0227, 0.0169, 0.4223], ["Si", 0.2295, 0.2255, 0.4223], ["Si", 0.9726, 0.4747, 0.4207], ["Si", 0.2839, 0.7811, 0.4277], ["Si", 0.4683, 0.9987, 0.44], ["Si", 0.7618, 0.2743, 0.4246], ["Si", 0.538, 0.5376, 0.4205], ["Si", 0.6954, 0.6985, 0.4225], ["Si", 0.1239, 0.3729, 0.3813], ["Si", 0.3881, 0.1256, 0.3835], ["Si", 0.1301, 0.8711, 0.3835], ["Si", 0.373, 0.6254, 0.3841], ["Si", 0.6288, 0.3822, 0.38], ["Si", 0.8715, 0.1255, 0.3846], ["Si", 0.6393, 0.8477, 0.3743], ["Si", 0.8672, 0.6258, 0.3818], ["Si", 0.9974, 0.2464, 0.3393], ["Si", 0.2539, 0.0002, 0.3406], ["Si", 0.0004, 0.7504, 0.3407], ["Si", 0.2507, 0.5004, 0.3402], ["Si", 0.5038, 0.2535, 0.3395], ["Si", 0.7505, 0.0022, 0.3403], ["Si", 0.4903, 0.7444, 0.3375], ["Si", 0.7516, 0.5014, 0.337], ["Si", 0.125, 0.125, 0.2965], ["Si", 0.375, 0.375, 0.2965], ["Si", 0.125, 0.625, 0.2965], ["Si", 0.375, 0.875, 0.2965], ["Si", 0.625, 0.125, 0.2965], ["Si", 0.875, 0.375, 0.2965], ["Si", 0.625, 0.625, 0.2965], ["Si", 0.875, 0.875, 0.2965], ["Si", 0.0, 0.0, 0.2542], ["Si", 0.25, 0.25, 0.2542], ["Si", 0.0, 0.5, 0.2542], ["Si", 0.25, 0.75, 0.2542], ["Si", 0.5, 0.0, 0.2542], ["Si", 0.75, 0.25, 0.2542], ["Si", 0.5, 0.5, 0.2542], ["Si", 0.75, 0.75, 0.2542], ["Si", 0.125, 0.375, 0.2118], ["Si", 0.375, 0.125, 0.2118], ["Si", 0.125, 0.875, 0.2118], ["Si", 0.375, 0.625, 0.2118], ["Si", 0.625, 0.375, 0.2118], ["Si", 0.875, 0.125, 0.2118], ["Si", 0.625, 0.875, 0.2118], ["Si", 0.875, 0.625, 0.2118], ["Si", 0.0, 0.25, 0.1694], ["Si", 0.25, 0.0, 0.1694], ["Si", 0.0, 0.75, 0.1694], ["Si", 0.25, 0.5, 0.1694], ["Si", 0.5, 0.25, 0.1694], ["Si", 0.75, 0.0, 0.1694], ["Si", 0.5, 0.75, 0.1694], ["Si", 0.75, 0.5, 0.1694], ["Si", 0.125, 0.125, 0.1271], ["Si", 0.375, 0.375, 0.1271], ["Si", 0.125, 0.625, 0.1271], ["Si", 0.375, 0.875, 0.1271], ["Si", 0.625, 0.125, 0.1271], ["Si", 0.875, 0.375, 0.1271], ["Si", 0.625, 0.625, 0.1271], ["Si", 0.875, 0.875, 0.1271], ["Si", 0.9988, 0.9984, 0.0858], ["Si", 0.2536, 0.2504, 0.0849], ["Si", 0.0008, 0.5001, 0.0861], ["Si", 0.2489, 0.7551, 0.084], ["Si", 0.4936, 0.0015, 0.084], ["Si", 0.7456, 0.2543, 0.0853], ["Si", 0.5037, 0.4988, 0.0816], ["Si", 0.7505, 0.7463, 0.0837], ["Si", 0.1299, 0.3795, 0.0447], ["Si", 0.3699, 0.1277, 0.0392], ["Si", 0.1237, 0.8839, 0.0407], ["Si", 0.3714, 0.6277, 0.0414], ["Si", 0.6309, 0.3715, 0.0364], ["Si", 0.8711, 0.1247, 0.0466], ["Si", 0.6228, 0.8753, 0.0435], ["Si", 0.8762, 0.6154, 0.0412], ["Si", 0.0025, 0.2479, 0.0083], ["Si", 0.2074, 0.043, 0.9968], ["Si", 0.0194, 0.7308, 0.004], ["Si", 0.2226, 0.5262, 0.0006], ["Si", 0.5184, 0.2246, 0.9963], ["Si", 0.7283, 0.0233, 0.0045], ["Si", 0.4998, 0.7518, 0.001], ["Si", 0.8023, 0.4531, 0.9965], ["Ca", 0.588, 0.828, 0.8642], ["O", 0.5545, 0.781, 0.524], ["O", 0.1687, 0.3539, 0.8113], ["O", 0.6196, 0.1605, 0.8679], ["O", 0.5025, 0.4912, 0.4656], ["Si", 0.2616, 0.4615, 0.9061], ["O", 0.8009, 0.2925, 0.6329], ["O", 0.2067, 0.5627, 0.6066], ["O", 0.5916, 0.5405, 0.6889], ["O", 0.6441, 0.5581, 0.539], ["O", 0.8899, 0.4139, 0.8092], ["Si", 0.1764, 0.7234, 0.8751], ["Si", 0.9973, 0.1514, 0.7282], ["O", 0.9232, 0.0307, 0.7452], ["O", 0.2879, 0.3449, 0.6243], ["O", 0.2177, 0.0905, 0.5324], ["O", 0.9158, 0.2641, 0.7429], ["O", 0.6258, 0.1189, 0.987], ["Si", 0.7224, 0.9336, 0.6553], ["O", 0.4499, 0.9906, 0.5862], ["Si", 0.3506, 0.6603, 0.7992], ["O", 0.3926, 0.7726, 0.7718], ["O", 0.2642, 0.7578, 0.9151], ["O", 0.4048, 0.3377, 0.8124], ["O", 0.7677, 0.5151, 0.9498], ["O", 0.391, 0.047, 0.4815], ["O", 0.7695, 0.4474, 0.7382], ["Si", 0.8544, 0.8584, 0.9372], ["O", 0.9783, 0.972, 0.4685], ["O", 0.813, 0.5133, 0.5998], ["Ca", 0.346, 0.88, 0.5301], ["Si", 0.2495, 0.6277, 0.5618], ["O", 0.4136, 0.2338, 0.5367], ["O", 0.2568, 0.1308, 0.6794], ["Si", 0.0197, 0.602, 0.5052], ["O", 0.7438, 0.7606, 0.927], ["O", 0.9095, 0.482, 0.6711], ["O", 0.1486, 0.8907, 0.866], ["O", 0.728, 0.0829, 0.6638], ["O", 0.4588, 0.2625, 0.9533], ["O", 0.5975, 0.6086, 0.8977], ["Si", 0.1693, 0.4292, 0.6268], ["O", 0.9609, 0.9224, 0.815], ["O", 0.0536, 0.6714, 0.686], ["O", 0.212, 0.3276, 0.8926], ["Si", 0.8897, 0.4102, 0.6272], ["Ca", 0.7928, 0.1562, 0.5259], ["O", 0.3046, 0.3034, 0.7394], ["Ca", 0.6822, 0.6811, 0.6467], ["O", 0.6115, 0.2282, 0.7902], ["O", 0.0344, 0.9359, 0.5492], ["O", 0.1422, 0.0791, 0.6078], ["Si", 0.6275, 0.1078, 0.8219], ["O", 0.2665, 0.4722, 0.9559], ["Ca", 0.5638, 0.3529, 0.5072], ["O", 0.9031, 0.9164, 0.8937], ["O", 0.031, 0.3863, 0.6106], ["Si", 0.8534, 0.9816, 0.7868], ["O", 0.1432, 0.5727, 0.5312], ["O", 0.1266, 0.121, 0.4325], ["Si", 0.679, 0.6301, 0.9394], ["O", 0.8724, 0.3736, 0.4372], ["Si", 0.6819, 0.2009, 0.6359], ["O", 0.7354, 0.7377, 0.8323], ["Si", 0.663, 0.8716, 0.4985], ["O", 0.0997, 0.1478, 0.985], ["O", 0.3608, 0.0573, 0.7518], ["Si", 0.1314, 0.0657, 0.6584], ["O", 0.0385, 0.5386, 0.4604], ["O", 0.0169, 0.1461, 0.6783], ["O", 0.179, 0.5662, 0.8833], ["O", 0.2303, 0.7695, 0.5731], ["O", 0.7513, 0.3517, 0.5408], ["Ca", 0.4183, 0.1696, 0.8956], ["O", 0.2585, 0.9896, 0.9516], ["Si", 0.29, 0.381, 0.7836], ["Ca", 0.0925, 0.7805, 0.6242], ["O", 0.0144, 0.4835, 0.7434], ["O", 0.7784, 0.0831, 0.813], ["O", 0.0204, 0.7185, 0.8655], ["Si", 0.6467, 0.5285, 0.7344], ["Si", 0.7748, 0.731, 0.7851], ["O", 0.8091, 0.8986, 0.5175], ["Si", 0.271, 0.1526, 0.7305], ["O", 0.2607, 0.145, 0.8452], ["O", 0.4613, 0.6299, 0.8332], ["Si", 0.0027, 0.8697, 0.8599], ["O", 0.4123, 0.9377, 0.8891], ["Si", 0.3241, 0.165, 0.5056], ["O", 0.1163, 0.9262, 0.6722], ["Ca", 0.9654, 0.8298, 0.7151], ["Si", 0.0863, 0.0777, 0.5587], ["Si", 0.5152, 0.5287, 0.8659], ["O", 0.5911, 0.6494, 0.9788], ["O", 0.9055, 0.3455, 0.9831], ["O", 0.6941, 0.227, 0.4659], ["O", 0.5447, 0.4471, 0.7604], ["Si", 0.34, 0.8819, 0.9287], ["O", 0.0193, 0.2136, 0.8577], ["O", 0.3904, 0.6047, 0.5447], ["Ca", 0.4341, 0.4067, 0.6753], ["O", 0.402, 0.8769, 0.4213], ["Ca", 0.3844, 0.1764, 0.6045], ["O", 0.4398, 0.8328, 0.9631], ["O", 0.5536, 0.26, 0.6509], ["O", 0.2991, 0.5314, 0.7771], ["O", 0.9985, 0.7475, 0.5004], ["Ca", 0.5203, 0.9068, 0.7413], ["O", 0.6018, 0.9488, 0.456], ["O", 0.1519, 0.4539, 0.6772], ["O", 0.7641, 0.8778, 0.7667], ["O", 0.2343, 0.7114, 0.8267], ["O", 0.8462, 0.8514, 0.6596], ["O", 0.7968, 0.9703, 0.9626], ["Si", 0.5474, 0.3577, 0.8005], ["O", 0.6231, 0.9977, 0.5289], ["O", 0.7189, 0.7545, 0.4685], ["O", 0.619, 0.8679, 0.6833], ["Si", 0.1586, 0.2493, 0.8517], ["O", 0.6499, 0.1432, 0.5892], ["O", 0.2592, 0.7746, 0.4761], ["O", 0.9639, 0.7889, 0.9605], ["O", 0.1198, 0.6298, 0.988], ["Ca", 0.8327, 0.2672, 0.8558], ["Ca", 0.3118, 0.9667, 0.8187], ["O", 0.6821, 0.914, 0.606], ["O", 0.4044, 0.4651, 0.8901], ["O", 0.2784, 0.2597, 0.4694], ["Si", 0.5936, 0.0023, 0.578], ["Si", 0.5342, 0.6553, 0.553], ["O", 0.6706, 0.6618, 0.7558], ["Si", 0.894, 0.4021, 0.7597], ["O", 0.5439, 0.6748, 0.6014], ["O", 0.9829, 0.1716, 0.5487], ["Si", 0.7767, 0.4917, 0.5497], ["O", 0.1317, 0.1422, 0.7499], ["O", 0.6028, 0.4294, 0.8415], ["O", 0.9124, 0.6923, 0.7733], ["Si", 0.9546, 0.8848, 0.5087], ["Ca", 0.0355, 0.5659, 0.8135], ["O", 0.5497, 0.9865, 0.8118], ["Si", 0.0339, 0.5297, 0.6948], ["O", 0.894, 0.5507, 0.5261]]}, "definitions": "The barrier for holes is the channel's valence edge less the insulator's, and that for electrons is the insulator's conduction edge less the channel's. By our own rule, the glass's valence edge passes over one filled level for every 20 anions, which in oxides usually puts it 0.2 to 0.7 eV under the highest, and with nitrogen can put it further. Its conduction edge passes over up to as many empty levels that are spread over fewer than ten atoms.", "run_times": ["r²SCAN and HSE06 on the channel's crystal in our DFT code (8 atoms): 26 s on 16 vCPUs (Intel Xeon).", "melt, quench and vibrations of the glass with PET-MAD, 6 runs (116 atoms): 2,373 to 3,043 s each on 4 vCPUs (AMD EPYC).", "r²SCAN relaxation of the glass in our DFT code, 6 runs (116 atoms): 282 to 1,093 s each on 16 vCPUs (AMD EPYC, Intel Xeon).", "levels of the glass in our DFT code, once with HSE06 and twice with dielectric-dependent PBE0, 6 runs (116 atoms): 269 to 482 s each on 16 vCPUs (AMD EPYC, Intel Xeon).", "melt and quench of the insulator on the channel with PET-MAD, 10 runs (231 atoms): 1,074 to 1,329 s each on 16 vCPUs (AMD EPYC).", "r²SCAN relaxation of the stack in our DFT code, 10 runs (231 atoms): 132 to 543 s each on 16 vCPUs (AMD EPYC, Intel Xeon)."]}